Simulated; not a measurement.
{"formula": "Mg2PtSi", "space_group": "P6_3/mmc", "property": "vacancy", "of": {"defect": "Mg vacancy", "charge": 0}, "method": {"name": "r²SCAN supercell, relaxed in a fixed cell", "program": "dft", "known_error": "In 25 pure metals the vacancy's energy was 0.3 eV from the measured one on average and up to 1.1 eV off; no alloy or metallic compound was checked, and of magnetic compounds only two oxides, whose O vacancies were 0.3 and 0.9 eV too high."}, "notes": ["It is in a supercell of 56 atoms that repeats every 9.5 Å.", "The values leave out spin–orbit coupling."], "structure": {"cell": {"a": 4.274, "c": 8.521}, "sites": [["Mg", "4f", "1/3", "2/3", 0.5848], ["Pt", "2c", "1/3", "2/3", 0.25], ["Si", "2b", 0, 0, 0.25]], "relaxed_in": "r²SCAN", "starting_structure": "a measured one from the Crystallography Open Database"}, "values": {"formation_energy_with_its_atom_put_in_its_element_eV": -0.56, "the_same_with_no_atom_moved_eV": 0.7, "element_as": "hcp Mg (space group P6_3/mmc)", "change_of_net_moment_muB": 0.0}, "ground_state": {"method": "r²SCAN", "program": "dft", "energy_above_hull_meV_per_atom": 0, "magnetic_order": "none"}, "notes_on_the_results": {"notes": ["Since its energy is below zero, the perfect crystal would give up some Mg to the element.", "Relaxing moves the nearest atoms: 4 Mg by 0.35 to 0.56 Å inwards; 4 Pt by 0.10 Å outwards on average; 3 Si by 0.09 Å inwards. The distances that shorten by 0.4 Å or more, to under 3.6 Å, are 3 Mg–Mg from 4.27 to 3.45 Å and 4 Mg–Si from 3.77 to 3.34 Å.", "A learned potential (PET-OMat) gave DFT its first guess, and found no other low minimum by pushing the atoms around this vacancy. From the undistorted crystal, DFT reached the same energy."]}, "run_times": {"this_property": ["The learned potential PET-OMat, relaxations of a supercell with a vacancy (55 atoms, 1 defect position): 32 s on 16 vCPUs (AMD EPYC).", "r²SCAN relaxation in a fixed cell, 3 runs (3×3×3 k-mesh): from 68 s (56 atoms, 4 steps) to 2.8 min (55 atoms, 6 steps) on 16 vCPUs, summing to 5.3 min.", "r²SCAN single point, 7 runs: from 24 s (8 atoms, 1,050 k-points) to 3.2 min (55 atoms, 150 k-points) on 16 vCPUs, summing to 13 min.", "r²SCAN single point (8 atoms, 189 k-points): 17 s on 4 vCPUs (AMD EPYC).", "Together these used 4.9 vCPU-hours.", "Its runs, timed or not, include those on the perfect crystal, but not any shared ones behind its element's energy."]}}